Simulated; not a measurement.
{"formula": "Zr2Ni2Cu2InAl", "space_group": "P-4m2", "property": "Bader charges", "method": {"name": "r²SCAN, with Bader's analysis of the density", "program": "our DFT code", "known_error": "In our tests on over 100 crystals, our DFT code's and VASP's mean charges of an element differed by 0.01 e in the median, and by about 0.3 e at most, in perchlorates, where our DFT code's match a calculation with all the electrons."}, "notes": ["A Bader charge is not an oxidation state: in a salt it's usually smaller, and in an alloy it also counts how the atoms share the space.", "Our own script averages the atoms' charges, and gives any maximum of the density on a bond between two like atoms of a non-metal or metalloid to those atoms.", "Electrons between the atoms, as in an electride, count as an atom's unless the density has a maximum there."], "structure": {"cell": {"a": 4.403, "c": 6.245}, "sites": [["Zr", "1a", 0, 0, 0], ["Zr", "1c", 0.5, 0.5, 0.5], ["Ni", "2g", 0, 0.5, 0.2675], ["Cu", "2g", 0, 0.5, 0.7336], ["In", "1b", 0.5, 0.5, 0], ["Al", "1d", 0, 0, 0.5]], "relaxed_in": "r²SCAN", "starting_structure": "a calculated one from the Open Quantum Materials Database"}, "values": {"mean_charges_e": {"Zr": 1.49, "Ni": -1.17, "Cu": -0.82, "In": -0.11, "Al": 1.12}, "mean_basin_volumes_Å3": {"Zr": 13.7, "Ni": 16.9, "Cu": 15.7, "In": 18.5, "Al": 10.0}}, "ground_state": {"method": "r²SCAN", "program": "our DFT code", "energy_above_hull_meV_per_atom": 11, "magnetic_order": "none"}, "run_times": {"this_property": ["Our DFT code, r²SCAN single point with Bader charges (8 atoms, 720 k-points): 41 s on 4 vCPUs (AMD EPYC)."]}}